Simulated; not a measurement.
{"formula": "Sr5BiNi2O10", "space_group": "I4/mmm", "property": "relaxed structure and formation energy", "method": {"name": "r²SCAN", "program": "dft", "known_error": "On oxides and halides in our tests, it missed measured formation enthalpies by 0.07 eV per atom and volumes by 1% on average. Its competing phases and elements may have used any of our builds. Put on one zero, their energies agreed within 0.13 meV per atom in nine of ten, but about one magnetic run in fifty ended in another state."}, "notes": ["A learned potential took the relaxation's first steps, and DFT finished it. No distortion of lower symmetry was looked for, except any that an order of spins or orbitals brings, so the crystal may be unstable against one.", "The values with spin–orbit coupling rest on a further run, with no atom moved and the spins started along c. All the others leave it out. In our tests on four compounds of Pb, formation energies lay 0.12 eV per atom below measured enthalpies on average without the coupling, and 0.03 below with it.", "The hull is built from a list of measured and predicted phases of these elements, in the same method. Most of those were relaxed by a learned potential and then loosely by DFT, which in a few left the potential's cell as it was.", "In our tests the cohesive energies of 22 transition metals missed by 0.4 eV per atom on average, and a compound carries its elements' errors in proportion.", "Without spin–orbit coupling, which lowers free atoms of Tl, Pb, Bi and Po, the cohesive energy is too high.", "The states at the Fermi level are averaged over about 0.1 eV.", "A label such as Sr1 counts that element's sites, in the structure's order.", "Our list of phases has no other structure of this formula, so none was compared.", "Without a U, r²SCAN can turn an insulating oxide or halide with moments into a metal.", "r²SCAN can give a metal moments that are too large, or that the real one lacks, and can choose the wrong order."], "structure": {"cell": {"a": 5.321, "c": 17.403}, "sites": [["Sr", "2a", 0, 0, 0], ["Sr", "8g", 0, 0.5, 0.1513], ["Bi", "2b", 0, 0, 0.5], ["Ni", "4e", 0, 0, 0.2482], ["O", "4c", 0, 0.5, 0], ["O", "4e", 0, 0, 0.1382], ["O", "4e", 0, 0, 0.3706], ["O", "8f", 0.25, 0.25, 0.25]], "relaxed_in": "r²SCAN", "before_relaxation": {"source": "a calculated one from the Materials Project", "space_group": "I4/mmm", "cell": {"a": 5.345, "c": 18.126}, "sites": [["Sr", "2a", 0, 0, 0], ["Sr", "8g", 0, 0.5, 0.1505], ["Bi", "2b", 0, 0, 0.5], ["Ni", "4e", 0, 0, 0.2438], ["O", "4c", 0, 0.5, 0], ["O", "4e", 0, 0, 0.1326], ["O", "4e", 0, 0, 0.3785], ["O", "8f", 0.25, 0.25, 0.25]]}}, "values": {"formation_energy_eV_per_atom": -2.2, "energy_above_hull_meV_per_atom": 49, "cohesive_energy_eV_per_atom": 4.92, "band_gap_eV": 0.0, "states_at_fermi_level_per_eV_per_atom": 0.06, "unenhanced_sommerfeld_coefficient_mJ_per_K2_per_mol_of_atoms": 0.15, "density_g_per_cm3": 6.23, "volume_Å3_per_atom": 13.69, "magnetic_order": "ferromagnetic", "kind_of_order_is_decided_in_this_method": true, "net_moment_μB_per_formula_unit": 1.0, "formation_energy_with_spin_orbit_eV_per_atom": -2.177, "band_gap_with_spin_orbit_eV": 0.0, "states_at_fermi_level_with_spin_orbit_per_eV_per_atom": 0.07, "dimensions_of_bonding": 3, "is_polar": false, "nearest_neighbours_Å": {"Ni–O": 1.88, "Bi–O": 2.25, "Sr–O": 2.4}, "neighbours": {"Sr1": "6 O (2 at 2.40 and 4 at 2.66 Å) [SrO₆ octahedron, uneven bonds]", "Sr2": "9 O at 2.55 to 2.69 Å", "Bi": "6 O (2 at 2.25 and 4 at 2.66 Å, the nearest two 180° apart)", "Ni": "6 O (4 at 1.88, 1 at 1.91 and 1 at 2.13 Å) [NiO₆ octahedron, uneven bonds]", "O1": "4 Sr (2 at 2.63 and 2 at 2.66 Å) and 2 Bi at 2.66 Å", "O2": "1 Ni at 1.91 Å and 5 Sr (1 at 2.40 and 4 at 2.67 Å)", "O3": "1 Ni at 2.13 Å, 1 Bi at 2.25 Å (Ni–O–Bi 180°) and 4 Sr at 2.69 Å", "O4": "2 Ni at 1.88 Å (180° apart) and 4 Sr at 2.55 Å"}, "shortest_distances_of_other_pairs_Å": {"Sr–Ni": 3.15, "Sr–Sr": 3.44, "Sr–Bi": 3.74, "Ni–Ni": 3.76}, "lowest_mixture_of_other_formulas": [{"formula": "Sr9Ni7O21", "space_group": "Cc", "share_of_atoms": 0.587, "formation_energy_eV_per_atom": -2.111, "structure_is_from": "the Materials Project"}, {"formula": "Sr2Bi2O5", "space_group": "Pnma", "share_of_atoms": 0.232, "formation_energy_eV_per_atom": -2.13, "structure_is_from": "the Materials Project"}, {"formula": "SrO", "space_group": "Fm-3m", "share_of_atoms": 0.143, "formation_energy_eV_per_atom": -2.976, "structure_is_from": "the Materials Project"}, {"formula": "Sr6Bi2O11", "space_group": "P1", "share_of_atoms": 0.038, "formation_energy_eV_per_atom": -2.376, "structure_is_by_analogy": true}], "energy_above_that_mixture_meV_per_atom": 49}, "notes_on_the_results": {"notes": ["Through its 6 O, Sr1 shares edges with 8 Sr and 4 Bi, and corners with 4 Sr (Sr–O–Sr 180°) and 2 Ni. Through its 9 O, Sr2 shares faces with 5 Sr and 4 Ni, edges with 2 Sr and 2 Bi, and corners with 9 Sr. Through its 6 O, Bi shares edges with 12 Sr, and corners with 4 Bi (Bi–O–Bi 180°) and 2 Ni. Through its 6 O, Ni shares faces with 8 Sr, and corners with 1 Sr, 1 Bi and 4 Ni (Ni–O–Ni 180°).", "The formation energy is relative to fcc Sr (ferromagnetic in r²SCAN, unlike the real metal; the moments lower that metal by about 8 meV per Sr atom), rhombohedral Bi, ferromagnetic fcc Ni and O₂ molecules.", "The relaxed crystal is itself among the listed phases, one from the Materials Project, and the Materials Project or the COD lists a sample in its space group."]}, "run_times": {"relaxation_and_ground_state": ["r²SCAN single point, 17 runs: from 11 s (18 atoms, 147 k-points, spin-polarised, light settings) to 2.9 min (36 atoms, 100 k-points, spin-polarised, light settings) on 4 vCPUs, summing to 13 min.", "r²SCAN single point (36 atoms, 64 k-points, spin-polarised, light settings): 3 s on one H100 GPU.", "r²SCAN single point (72 atoms, 72 k-points, spin-polarised, light settings): 58 s on 16 vCPUs (AMD EPYC).", "r²SCAN relaxation, 4 runs (spin-polarised, 7 steps): from 60 s (18 atoms, 147 k-points) to 3.1 min (36 atoms, 72 k-points) on 4 vCPUs (Intel Xeon), summing to 8.9 min.", "r²SCAN single point, 2 runs (18 atoms, spin-polarised, light settings): 2.2 min (147 k-points) and 2.8 min (100 k-points) on 4 vCPUs.", "r²SCAN single point with band energies (18 atoms, 392 k-points, bands at 111 k-points, spin-polarised): 32 s on 16 vCPUs (Intel Xeon 6975P-C).", "r²SCAN single point with band energies (18 atoms, 392 k-points, bands at 8 k-points, spin-polarised): 42 s on 4 vCPUs (AMD EPYC 9R45).", "r²SCAN single point with density of states (18 atoms, 72 k-points, 576-point k-mesh for the density of states, spin-polarised): 55 s on 4 vCPUs (Intel Xeon Platinum 8488C).", "r²SCAN+SOC single point with density of states (18 atoms, 72 k-points, 576-point k-mesh for the density of states): 89 s on 4 vCPUs (AMD EPYC 9R45).", "Together these used 2.4 vCPU-hours and 3 s of an H100."]}}